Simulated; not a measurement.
{"formula": "TaSbO4", "space_group": "Pna2_1", "property": "band gap", "method": {"name": "HSE06, without phonons or spin–orbit coupling, but for the values that name the coupling", "program": "dft"}, "notes": ["The change that spin–orbit coupling makes to the gap is from HSE06 made self-consistent with it.", "Coordinates of k are in the reciprocal axes of the conventional cell."], "values": {"band_gap_eV": 4.21, "gap_type": "direct", "valence_top_at": "Γ", "conduction_bottom_at": "Γ", "least_direct_gap_eV": 4.21, "band_gap_with_spin_orbit_eV": 4.16, "least_direct_gap_with_spin_orbit_eV": 4.16}, "measured": ["Measured: band gap 3.7 eV (powder, diffuse reflectance)."], "structure": {"cell": {"a": 5.545, "b": 4.931, "c": 11.899}, "sites": [["Ta", "4a", 0.121, 0.0092, 0], ["Sb", "4a", 0.0324, 0.4514, 0.252], ["O", "4a", 0.0794, 0.7084, 0.4395], ["O", "4a", 0.1331, 0.2232, 0.5404], ["O", "4a", 0.1511, 0.8357, 0.8378], ["O", "4a", 0.174, 0.1658, 0.1486]], "relaxed_in": "r²SCAN", "starting_structure": "a guess, made by putting other elements into another crystal's structure, and relaxing or resizing it with learned potentials"}, "ground_state": {"method": "r²SCAN", "program": "dft", "energy_above_hull_meV_per_atom": 0, "band_gap_eV": 3.45, "band_gap_with_spin_orbit_eV": 3.4, "magnetic_order": "none"}, "notes_on_the_results": {"notes": ["The valence bands are as high at a point near k = (0.13, 0.19, 0.02), to within 0.01 eV."], "on_the_method": {"known_error": "In our tests on 35 oxides of early transition metals to which it gave over 4 eV, HSE06's gap was always wider than the measured one, mostly an edge of absorption, by 1.0 eV on average."}}, "run_times": {"this_property": ["HSE06 single point with band energies, 2 runs (24 atoms, 18 k-points): 28 s (bands at 2 k-points) and 39 s (bands at 7 k-points) on 16 vCPUs (AMD EPYC).", "HSE06+SOC single point with band energies (24 atoms, 18 k-points, bands at 2 k-points): 4.5 min on 32 vCPUs (Intel Xeon).", "Together these used 2.7 vCPU-hours."]}}